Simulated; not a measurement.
{"formula": "NaAlSi3O8", "space_group": "P-1", "property": "relaxed structure and formation energy", "method": {"name": "r²SCAN", "program": "dft", "known_error": "On oxides and halides in our tests, it missed measured formation enthalpies by 0.07 eV per atom and volumes by 1% on average. Its competing phases and elements may have used one too. Put on one zero, their energies agreed within 0.13 meV per atom in nine of ten, but about one magnetic run in fifty ended in another state."}, "notes": ["A learned potential took the relaxation's first steps, and DFT finished it. No distortion of lower symmetry was looked for, except any that an order of spins or orbitals brings, so the crystal may be unstable against one.", "The hull is built from a list of measured and predicted phases of these elements, in the same method. Most of those were relaxed by a learned potential and then loosely by DFT, which in a few left the potential's cell as it was.", "A label such as Si1 counts that element's sites, in the structure's order.", "The formation energy is relative to bcc Na, fcc Al, diamond Si and O₂ molecules.", "The gap in r²SCAN is typically 20 to 30% too narrow, by our tests."], "values": {"formation_energy_eV_per_atom": -3.014, "energy_above_hull_meV_per_atom": 0, "cohesive_energy_eV_per_atom": 6.2, "band_gap_eV": 5.73, "gap_is_direct": false, "least_direct_gap_eV": 5.81, "density_g_per_cm3": 2.63, "volume_Å3_per_atom": 12.74, "magnetic_order": "none", "dimensions_of_bonding": 3, "is_polar": false, "nearest_neighbours_Å": {"Si–O": 1.6, "Al–O": 1.74, "Na–O": 2.36}, "neighbours": {"Na": "7 O (5 at 2.36 to 2.61 and 2 at 2.97 to 2.99 Å) [1 more O at 3.29 Å]", "Al": "4 O (1 at 1.74 and 3 at 1.75 Å) [AlO₄ tetrahedron, angles 103 to 116°]", "Si1, Si2 and Si3": "4 O at 1.60 to 1.65 Å [SiO₄ tetrahedron, angles 105 to 114°]", "O1": "1 Si at 1.60 Å, 1 Al at 1.75 Å (Si–O–Al 140°) and 2 Na at 2.49 and 2.61 Å", "O2 and O7": "1 Si at 1.60 to 1.61 Å, 1 Al at 1.75 Å (Si–O–Al 133 to 139°) and 1 Na at 2.41 to 2.43 Å", "O3": "2 Si at 1.62 Å (136° apart)", "O4": "2 Si at 1.61 and 1.62 Å (162° apart)", "O5": "1 Si at 1.60 Å, 1 Al at 1.74 Å (Si–O–Al 129°) and 1 Na at 2.97 Å", "O6": "2 Si at 1.64 and 1.65 Å (129° apart) and 1 Na at 2.36 Å", "O8": "2 Si at 1.62 Å (152° apart) and 1 Na at 2.99 Å"}, "shortest_distances_of_other_pairs_Å": {"Si–Si": 2.97, "Al–Si": 3.02, "Na–Al": 3.13, "Na–Si": 3.29, "Na–Na": 3.83}, "lowest_mixture_of_other_formulas": [{"formula": "NaAlSi2O6", "space_group": "C2/c", "share_of_atoms": 0.769, "formation_energy_eV_per_atom": -3.007, "structure_is_from": "the Materials Project"}, {"formula": "SiO2", "space_group": "P3_221", "share_of_atoms": 0.231, "formation_energy_eV_per_atom": -3.021, "structure_is_from": "the Materials Project"}], "energy_above_that_mixture_meV_per_atom": -4}, "measured": ["Measured at an unlisted temperature: a = 7.158 Å, b = 7.439 Å, c = 7.713 Å, α = 115.07°, β = 107.32° and γ = 100.43° (American Mineralogist 75, 135, 1990; COD 9001257). The relaxed volume is 0.2% smaller. In the measured cell, the relaxed fractional coordinates put every atom within 0.04 Å of its measured place.", "The measured bulk modulus is 60 GPa, the Hill average of bounds of 55 and 64 GPa, by surface acoustic waves, on a single crystal (Brown et al., 2006).", "The measured isotropic shear modulus is 36 GPa, the Hill average of bounds of 30 and 41 GPa, by surface acoustic waves, on a single crystal (Brown et al., 2006).", "The measured heat capacity is 15.77 J/(K·mol of atoms), at 298 K (assessed by Robie and Hemingway, U.S. Geological Survey Bulletin 2131, 1995).", "The measured standard entropy is 15.95 J/(K·mol of atoms), at 298 K (assessed by Robie and Hemingway, U.S. Geological Survey Bulletin 2131, 1995).", "The measured thermal conductivity of the lattice is 2.35 W/(m K), at 300 K (quoted by Gail and Trieloff, arXiv:1804.00574, 2018).", "The measured isotropic chemical shift of its Na atoms is −7.1 ppm, relative to aqueous NaCl, at room temperature, by magic-angle-spinning NMR, on a powder (George and Stebbins, American Mineralogist, 1995).", "The measured isotropic chemical shift of its Si atoms is −98.3 ppm, relative to tetramethylsilane, as a mean over sites at −105, −97 and −93 ppm, by magic-angle-spinning NMR, on a natural sample (Smith et al., American Mineralogist, 1983).", "Measured: density 2.61 g/cm³ (albite, triclinic).", "Measured: density 2.611 g/cm³ (high albite (analbite), 298 K, X-ray diffraction).", "Measured: density 2.62 g/cm³ (albite, 298 K).", "Measured: formation enthalpy -937.15 kcal/mol (low albite, 298 K).", "Measured: formation enthalpy -3910 kJ/mol, or -3.1173 eV/atom (high albite (analbite), 298 K).", "Measured: volume 12.69 Å³/atom (13 K, diffraction).", "Measured: volume 12.77 Å³/atom (diffraction)."], "structure": {"cell": {"a": 7.174, "b": 7.429, "c": 7.714, "alpha": 115.16, "beta": 107.47, "gamma": 100.48}, "sites": [["Na", "2i", 0.1448, 0.2747, 0.2521], ["Al", "2i", 0.2077, 0.842, 0.1764], ["Si", "2i", 0.237, 0.1823, 0.8252], ["Si", "2i", 0.3123, 0.5807, 0.7996], ["Si", "2i", 0.3595, 0.7965, 0.5599], ["O", "2i", 0.0338, 0.1225, 0.8656], ["O", "2i", 0.1898, 0.7063, 0.9198], ["O", "2i", 0.2245, 0.3288, 0.7176], ["O", "2i", 0.2599, 0.9683, 0.6704], ["O", "2i", 0.2679, 0.7081, 0.3108], ["O", "2i", 0.278, 0.5902, 0.5848], ["O", "2i", 0.3892, 0.1025, 0.3198], ["O", "2i", 0.4376, 0.317, 0.0538]], "relaxed_in": "r²SCAN", "before_relaxation": {"source": "a measured one from the Crystallography Open Database", "space_group": "P-1", "cell": {"a": 7.158, "b": 7.439, "c": 7.713, "alpha": 115.07, "beta": 107.32, "gamma": 100.43}, "sites": [["Na", "2i", 0.1465, 0.2793, 0.2566], ["Al", "2i", 0.208, 0.8404, 0.1773], ["Si", "2i", 0.2374, 0.1832, 0.8243], ["Si", "2i", 0.3147, 0.5814, 0.8018], ["Si", "2i", 0.3608, 0.7994, 0.5632], ["O", "2i", 0.0334, 0.1261, 0.8641], ["O", "2i", 0.1901, 0.7026, 0.922], ["O", "2i", 0.2291, 0.3296, 0.717], ["O", "2i", 0.2587, 0.969, 0.671], ["O", "2i", 0.2706, 0.7105, 0.3153], ["O", "2i", 0.2804, 0.5942, 0.5893], ["O", "2i", 0.389, 0.0988, 0.3168], ["O", "2i", 0.4362, 0.3158, 0.0522]]}}, "notes_on_the_results": {"notes": ["Through its 7 O, Na shares edges with 1 Na, 2 Al and 2 Si, and corners with 1 Al and 5 Si. Through its 4 O, Al shares edges with 2 Na, and corners with 1 Na and 4 Si. Through its 4 O, Si1 shares an edge with 1 Na, and corners with 1 Na, 1 Al and 3 Si (Si–O–Si 136 to 162°). Through its 4 O, Si2 shares corners with 3 Na, 1 Al and 3 Si (Si–O–Si 129 to 152°). Through its 4 O, Si3 shares an edge with 1 Na, and corners with 1 Na, 2 Al and 2 Si (Si–O–Si 129 to 162°).", "Another structure of this formula, one from the Materials Project in space group Pc, lies 4 meV per atom above the crystal, which counts as a tie, and its volume is about 4% larger.", "The relaxed crystal is itself among the listed phases, one from the Materials Project, and the Materials Project or the COD lists a sample in its space group.", "No moments survive from a start with parallel spins.", "The band gap is indirect, from the zone-boundary point k = (0.5, 0, −0.5) to Γ. The least direct gap lies at Γ. Here k is in the reciprocal axes of the conventional cell."]}, "run_times": {"relaxation_and_ground_state": ["The learned potential PET-MAD, first guess at the structure, which DFT may not use (26 atoms): 11 s on 4 vCPUs (Intel Xeon).", "r²SCAN single point, 2 runs (26 atoms): 8 s (36 k-points, spin-polarised) and 13 s (150 k-points) on 16 vCPUs (AMD EPYC).", "r²SCAN relaxation (26 atoms, 36 k-points, 4 steps): 10 s on 16 vCPUs (AMD EPYC).", "r²SCAN single point with band energies, 3 runs (26 atoms, 36 k-points): from 8 s (bands at 29 k-points) to 17 s (bands at 124 k-points) on 16 vCPUs (AMD EPYC), summing to 33 s.", "Together these used 18 vCPU-minutes."]}}